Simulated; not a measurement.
{"material": "amorphous SiO₂/largely crystalline HfO₂ with an oxide layer of 75% Zr and 25% Al", "family": "dipole layers between amorphous silica and largely crystalline hafnia", "design": {"dopant": "Zr", "codopant": "Al", "share": 25}, "added_cations_1e14_per_cm2": {"Al": 1.81, "Zr": 5.44}, "method": "Learned potentials made this structure. NEP89 quenched the two films, and PET-MAD relaxed them, and then, with every mass set to 25 u, melted the middle of the stack at 5000 K, held it at 3200 K for 4.5 ps, cooled it to 1400 K in 9 ps and then to 100 K, and relaxed it. r²SCAN at 500 eV (PAW, Γ point, dipole correction) then relaxed it for up to 12 steps, towards 0.12 eV/Å. Atoms tagged 0 stayed where the potentials put them, and those tagged 2 moved as one body. The undoped stacks' and crystalline oxides' values were calculated beforehand in the DFT code, with the same PAW files. A threshold shift is the vacuum step of a blank, which is the same stack with a layer of HfO₂, less this stack's.", "check_against_measurements": "This method missed its check: for six elements, differences between mean shifts were 0.32 V off, where 0.25 was allowed and predicting no change gives 0.44. That supports a large change's direction, and not its size. The other quantities are unchecked. Measured with Al alone, in other stacks: +40 mV for each 10¹⁴/cm² (Suarez-Segovia et al., IEEE Electron Device Letters), and +0.12 V for 0.56 nm of its oxide (Zheng et al., IEEE Transactions on Electron Devices, 2022). No measured shift was compared for Zr.", "limits": "There is no silicon channel, gate metal or fixed charge, and the layer was put at the interface by hand. The potentials have no explicit long-range electrostatics. PET-MAD's energies favour large dipoles more than r²SCAN's do, so it probably exaggerates differences between layers. The slab's free faces can set its gap. The melt's height is fixed by an assumed volume for each oxide, which the added thickness mostly repeats.", "note": "This is one small glass. Its step scatters from glass to glass by 0.6 to 1.2 V, depending on the layer, so only the mean of many is a prediction. A state's shares are as the DFT code divides it among the atoms, and another division would give other shares.", "zero_of_the_shifts": "The blank only adds HfO₂ to HfO₂, which should shift nothing, yet its vacuum step lies 0.26 ± 0.05 V from that of the stack with no layer, for an unknown cause. So the zero of these shifts is unsure by about that much, and those from the blank were mostly more negative than the measured ones. This layer's mean shift is negative from the blank and positive from the stack with no layer, so the calculation doesn't show which way it moves a threshold.", "threshold_shift_of_all_cells_V": {"mean": -0.049, "standard_error": 0.066, "cells": 128, "mean_from_the_stack_with_no_layer": 0.216}, "r2SCAN": {"vacuum_step_hafnia_less_silica_eV": -1.417, "slab_gap_eV": 3.383, "highest_filled_state_shares": {"O": 0.28, "Si": 0.72, "Hf": 0.0, "Zr": 0.0, "Al": 0.0}, "lowest_empty_state_shares": {"O": 0.58, "Si": 0.0, "Hf": 0.04, "Zr": 0.37, "Al": 0.0}, "threshold_shift_V": -0.263, "largest_force_left_eV_per_angstrom": 0.319, "dopants": {"Al": {"effective_coordination_number": 4.73, "oxygen_bond_angstrom": 1.832, "share_of_its_oxygens_on_Si": 0.1, "share_of_its_oxygens_on_Hf": 0.6}, "Zr": {"effective_coordination_number": 4.75, "oxygen_bond_angstrom": 2.055, "share_of_its_oxygens_on_Si": 0.52, "share_of_its_oxygens_on_Hf": 0.41}}, "Si_O_Si_bridges": 39, "oxygens_on_one_Si": 16, "O_O_bonds": 1}, "structure_from_the_learned_potentials": {"cell_angstrom": [10.5, 10.5, 29.0], "elements": "O O Si O O Si O Si Si O O O Si O O O O O O O O O O Si O O O O O Si Si O Si Si O O O O Si O O O O Si Si O Si Si Si O O Si Si O Si O O O Si O O O Si O Si O O Si O O O Si O O Hf O O O Hf O Hf O O O O O O Hf O O Hf O O O O O Hf O Hf O Hf O Hf O Hf Hf O Hf Hf Hf O Hf O O Hf O O Hf O Hf O Hf O O O O O O O O Hf Hf O Hf O O O O Hf O Hf O O O Zr Al O O Zr O O O O O O O O O Zr Zr O O Zr O Al O Zr", "tags": "10111001000001111011110001100110010111100010001010000010110100100001101012122121121112211211112112221122221222212121212211221221111211122221121211111111111111111111111", "positions_angstrom": [[6.898, 6.942, 11.157], [4.267, 9.809, 8.71], [5.843, 6.167, 16.497], [0.875, 2.969, 14.267], [2.246, 0.67, 15.48], [1.011, 0.326, 6.663], [6.202, 9.382, 6.79], [7.434, 0.107, 11.949], [4.406, 6.244, 7.131], [1.91, 1.123, 5.561], [3.037, 5.492, 7.522], [6.726, 3.792, 5.102], [10.164, 8.204, 6.55], [1.12, 6.397, 9.896], [0.879, 5.549, 14.302], [0.336, 2.741, 18.306], [8.344, 4.076, 11.205], [7.624, 4.59, 7.52], [3.563, 9.275, 13.337], [8.529, 0.036, 13.119], [9.82, 6.999, 16.389], [4.418, 1.105, 13.89], [8.337, 10.475, 7.78], [10.288, 6.881, 9.091], [7.386, 8.302, 8.829], [1.843, 3.975, 9.266], [8.143, 9.349, 11.077], [5.408, 3.419, 7.384], [9.9, 5.67, 8.085], [2.52, 8.059, 13.595], [4.948, 10.101, 13.498], [10.489, 1.35, 7.368], [3.357, 1.663, 6.088], [1.793, 5.032, 10.52], [8.288, 2.269, 6.448], [0.974, 4.466, 11.827], [3.325, 5.33, 10.989], [2.048, 7.936, 15.215], [7.795, 7.93, 10.331], [9.252, 4.658, 5.598], [2.946, 2.609, 7.369], [0.332, 9.541, 5.937], [5.873, 10.206, 12.152], [2.288, 4.052, 7.697], [7.985, 3.82, 6.13], [8.599, 2.178, 9.084], [7.769, 2.847, 10.34], [4.647, 9.438, 7.169], [2.78, 10.259, 9.304], [0.233, 6.815, 5.915], [1.908, 10.267, 7.887], [6.268, 4.406, 8.373], [8.918, 1.454, 7.686], [4.84, 5.424, 5.766], [3.773, 1.336, 15.348], [10.433, 8.205, 8.164], [1.16, 8.377, 12.744], [6.42, 3.584, 9.728], [7.622, 9.087, 7.443], [9.275, 7.22, 10.295], [4.16, 0.255, 6.316], [5.475, 5.844, 8.34], [1.39, 4.255, 13.438], [4.175, 7.852, 6.922], [10.364, 5.351, 6.553], [8.543, 8.26, 6.39], [1.026, 4.237, 6.696], [3.879, 5.359, 12.542], [9.488, 3.987, 16.621], [4.233, 2.712, 5.172], [7.394, 1.541, 11.208], [5.255, 3.833, 5.787], [2.946, 4.004, 19.637], [6.736, 0.716, 23.838], [6.762, 2.39, 19.744], [6.739, 4.215, 23.848], [1.485, 0.713, 23.838], [5.577, 0.655, 20.245], [2.78, 9.456, 23.469], [6.155, 6.498, 18.075], [6.969, 6.086, 19.832], [9.506, 2.463, 22.079], [0.596, 5.903, 18.245], [8.185, 0.852, 20.396], [2.873, 7.661, 19.922], [9.177, 7.715, 23.89], [6.784, 5.962, 21.886], [3.796, 3.88, 17.574], [6.04, 4.277, 20.265], [6.781, 9.465, 21.881], [1.941, 5.797, 19.736], [9.017, 9.583, 18.644], [7.409, 1.799, 15.646], [5.502, 7.608, 20.232], [6.785, 2.472, 21.884], [3.393, 5.914, 18.16], [1.138, 6.203, 16.139], [1.533, 5.959, 21.886], [2.783, 2.459, 23.472], [6.737, 7.716, 23.839], [7.219, 9.682, 19.717], [8.463, 3.076, 18.967], [8.032, 9.462, 23.465], [4.253, 9.458, 22.079], [0.119, 0.713, 22.364], [8.033, 2.461, 23.469], [1.895, 4.396, 16.662], [8.033, 5.962, 23.471], [2.781, 5.957, 23.474], [0.118, 7.712, 22.365], [3.926, 7.709, 23.896], [4.331, 0.631, 18.547], [3.931, 4.208, 23.898], [4.685, 7.246, 16.313], [5.367, 7.71, 22.368], [3.173, 9.439, 18.12], [4.255, 5.96, 22.085], [9.361, 1.137, 18.659], [1.484, 7.709, 23.841], [0.122, 4.213, 22.369], [3.028, 4.234, 13.346], [1.772, 9.341, 19.693], [9.177, 0.71, 23.89], [9.504, 9.463, 22.073], [5.552, 4.537, 16.503], [3.925, 0.704, 23.892], [1.535, 2.469, 21.885], [5.919, 9.574, 14.637], [0.375, 4.258, 20.255], [0.357, 0.684, 20.082], [4.403, 7.753, 18.404], [5.372, 4.212, 22.372], [2.883, 0.627, 20.028], [1.722, 2.385, 19.751], [5.143, 2.569, 18.453], [4.257, 2.462, 22.085], [1.531, 9.46, 21.882], [9.18, 4.21, 23.892], [5.366, 0.71, 22.366], [0.333, 7.739, 20.238], [9.616, 7.584, 18.599], [1.488, 4.212, 23.847], [0.805, 8.724, 17.898], [9.505, 5.962, 22.082], [7.434, 5.392, 12.476], [8.415, 7.439, 15.388], [7.964, 4.204, 13.948], [4.722, 0.642, 16.469], [6.78, 10.435, 16.266], [7.214, 6.155, 15.638], [8.069, 7.81, 19.986], [5.735, 9.44, 18.23], [3.48, 2.859, 15.717], [10.107, 9.234, 14.82], [7.292, 0.882, 18.146], [3.374, 6.766, 13.163], [7.853, 8.802, 16.298], [8.581, 7.24, 13.562], [1.162, 2.524, 16.236], [7.684, 3.726, 15.783], [10.444, 0.811, 16.798], [2.69, 2.025, 17.917], [9.689, 8.829, 12.996], [5.468, 5.134, 12.658], [9.793, 4.286, 18.504], [8.682, 5.685, 18.836], [0.974, 9.684, 16.148]]}, "structure_after_r2SCAN": {"cell_angstrom": [10.5, 10.5, 29.0], "elements": "O O Si O O Si O Si Si O O O Si O O O O O O O O O O Si O O O O O Si Si O Si Si O O O O Si O O O O Si Si O Si Si Si O O Si Si O Si O O O Si O O O Si O Si O O Si O O O Si O O Hf O O O Hf O Hf O O O O O O Hf O O Hf O O O O O Hf O Hf O Hf O Hf O Hf Hf O Hf Hf Hf O Hf O O Hf O O Hf O Hf O Hf O O O O O O O O Hf Hf O Hf O O O O Hf O Hf O O O Zr Al O O Zr O O O O O O O O O Zr Zr O O Zr O Al O Zr", "tags": "10111001000001111011110001100110010111100010001010000010110100100001101012122121121112211211112112221122221222212121212211221221111211122221121211111111111111111111111", "positions_angstrom": [[6.938, 6.977, 11.181], [4.267, 9.809, 8.71], [6.039, 6.388, 16.412], [0.95, 3.021, 14.184], [2.376, 0.757, 15.382], [1.011, 0.326, 6.663], [6.202, 9.382, 6.79], [7.389, 0.127, 11.899], [4.406, 6.244, 7.131], [1.91, 1.123, 5.561], [3.037, 5.492, 7.522], [6.726, 3.792, 5.102], [10.164, 8.204, 6.55], [1.141, 6.419, 9.866], [0.834, 5.602, 14.112], [0.483, 2.942, 18.103], [8.33, 4.103, 11.21], [7.624, 4.59, 7.52], [3.465, 9.388, 13.184], [8.375, 0.025, 13.15], [9.978, 7.359, 16.327], [4.457, 1.199, 13.712], [8.337, 10.475, 7.78], [10.288, 6.881, 9.091], [7.386, 8.302, 8.829], [1.854, 3.963, 9.258], [8.172, 9.402, 11.036], [5.408, 3.419, 7.384], [9.9, 5.67, 8.085], [2.508, 8.103, 13.454], [4.872, 10.162, 13.302], [10.489, 1.35, 7.368], [3.357, 1.663, 6.088], [1.83, 5.058, 10.457], [8.288, 2.269, 6.448], [0.996, 4.449, 11.728], [3.36, 5.377, 10.924], [2.048, 7.974, 15.078], [7.817, 7.959, 10.318], [9.252, 4.658, 5.598], [2.946, 2.609, 7.369], [0.332, 9.541, 5.937], [5.822, 10.209, 11.98], [2.288, 4.052, 7.697], [7.985, 3.82, 6.13], [8.599, 2.178, 9.084], [7.772, 2.863, 10.322], [4.647, 9.438, 7.169], [2.774, 10.247, 9.296], [0.233, 6.815, 5.915], [1.908, 10.267, 7.887], [6.268, 4.406, 8.373], [8.918, 1.454, 7.686], [4.84, 5.424, 5.766], [3.875, 1.452, 15.193], [10.433, 8.205, 8.164], [1.149, 8.342, 12.586], [6.419, 3.592, 9.734], [7.622, 9.087, 7.443], [9.302, 7.261, 10.317], [4.16, 0.255, 6.316], [5.475, 5.844, 8.34], [1.417, 4.3, 13.314], [4.175, 7.852, 6.922], [10.364, 5.351, 6.553], [8.543, 8.26, 6.39], [1.026, 4.237, 6.696], [3.916, 5.429, 12.466], [9.805, 4.537, 16.46], [4.233, 2.712, 5.172], [7.396, 1.583, 11.222], [5.255, 3.833, 5.787], [3.107, 4.191, 19.478], [6.925, 0.952, 23.69], [6.896, 2.696, 19.57], [6.928, 4.452, 23.7], [1.674, 0.95, 23.691], [5.744, 0.892, 20.05], [2.969, 9.693, 23.322], [6.411, 6.774, 17.954], [7.209, 6.324, 19.716], [9.695, 2.7, 21.931], [0.832, 6.176, 18.118], [8.2, 1.087, 19.894], [3.103, 7.865, 19.806], [9.366, 7.952, 23.743], [6.973, 6.199, 21.739], [3.964, 4.096, 17.446], [6.23, 4.542, 20.087], [6.97, 9.702, 21.733], [2.164, 6.024, 19.61], [9.003, 9.78, 18.37], [7.576, 1.987, 16.005], [5.783, 7.954, 20.057], [6.974, 2.708, 21.737], [3.686, 6.106, 18.095], [1.093, 6.207, 15.948], [1.722, 6.196, 21.739], [2.972, 2.696, 23.325], [6.926, 7.953, 23.692], [7.332, 9.751, 19.637], [8.574, 3.318, 18.607], [8.221, 9.699, 23.317], [4.442, 9.695, 21.931], [0.308, 0.95, 22.217], [8.222, 2.698, 23.321], [2.11, 4.572, 16.536], [8.222, 6.199, 23.324], [2.97, 6.194, 23.326], [0.307, 7.949, 22.218], [4.115, 7.946, 23.749], [4.45, 0.872, 18.422], [4.12, 4.444, 23.751], [4.923, 7.497, 16.19], [5.556, 7.946, 22.221], [3.419, 9.626, 18.038], [4.444, 6.196, 21.938], [9.574, 1.315, 18.413], [1.673, 7.946, 23.694], [0.31, 4.449, 22.221], [3.052, 4.328, 13.282], [1.988, 9.562, 19.593], [9.366, 0.946, 23.742], [9.693, 9.7, 21.926], [5.724, 4.771, 16.44], [4.114, 0.941, 23.744], [1.724, 2.706, 21.738], [5.817, 9.609, 14.456], [0.54, 4.464, 20.071], [0.476, 0.908, 19.903], [4.599, 7.956, 18.285], [5.561, 4.448, 22.225], [3.032, 0.866, 19.915], [1.856, 2.602, 19.617], [5.344, 2.764, 18.258], [4.446, 2.699, 21.938], [1.72, 9.697, 21.735], [9.369, 4.447, 23.745], [5.555, 0.946, 22.219], [0.56, 7.986, 20.102], [9.829, 7.838, 18.507], [1.677, 4.449, 23.699], [0.946, 9.098, 17.834], [9.694, 6.199, 21.935], [7.457, 5.434, 12.445], [8.61, 7.575, 15.238], [8.026, 4.202, 13.985], [4.839, 0.81, 16.322], [6.744, 10.364, 16.039], [7.452, 6.259, 15.595], [8.35, 8.009, 19.96], [6.018, 9.733, 18.017], [3.614, 2.978, 15.576], [10.169, 9.379, 14.61], [7.579, 1.376, 17.359], [3.448, 6.859, 13.071], [7.873, 8.869, 16.049], [8.697, 7.291, 13.458], [1.408, 2.639, 16.113], [7.949, 4.116, 15.855], [10.569, 0.996, 16.562], [2.856, 2.211, 17.805], [9.716, 8.902, 12.802], [5.507, 5.169, 12.633], [10.016, 4.529, 18.408], [8.901, 5.916, 18.728], [1.025, 9.788, 15.96]]}, "run_times": ["melt and quench of 2 cells with the learned potential PET-MAD, 64 runs (167 atoms): 2,811 to 7,148 s each on 4 vCPUs (AMD EPYC, Intel Xeon).", "r²SCAN relaxation, 128 runs (167 atoms): 130 to 963 s each on 16 vCPUs (AMD EPYC, Intel Xeon).", "HSE06 single point, 4 runs (167 atoms): 444 to 1,041 s each on 16 vCPUs (AMD EPYC, Intel Xeon)."]}